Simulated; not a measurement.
{"formula": "BaPd2S4", "space_group": "P2_1/m", "property": "point defect", "of": {"defect": "S vacancy", "site": ["S", "2e", 0.7964, 0.25, 0.5094]}, "method": {"name": "r²SCAN supercell at one k-point, searched from several starting structures in PBEsol, corrected for its size, and set against HSE06's band edges", "program": "VASP 6.6.1, with our DFT code for the band edges and the permittivity, and pydefect 0.10.1 for the correction", "known_error": "Seven anion vacancies' levels were 0.6 eV from measured ones on average; formation energies were 0.5 eV off for Schottky and Frenkel pairs, nearly all in halides, and a like calculation of neutral oxygen vacancies was 0.8 eV off."}, "caution": "Some of these results are doubtful; see the notes after them.", "values": {"host_band_gap_eV": 1.78, "stable_charges": [1, 0], "transition_levels": [{"charges": "+1/0", "above_valence_band_eV": 0.55, "below_conduction_band_eV": 1.24}], "formation_energy_with_fermi_level_at_valence_band_top_eV": {"+2": 0.91, "+1": 0.04, "0": 0.59}, "formation_energy_with_fermi_level_in_mid_gap_eV": 0.59, "growth_for_these_energies": {"favours_the_defect": "most", "chemical_potentials_from_elements_at_0_K_eV": {"S": -0.33}, "in_equilibrium_with": ["solid PdS from the Materials Project", "solid BaS from the Materials Project"]}, "opposite_growth": {"chemical_potentials_from_elements_at_0_K_eV": {"S": -0.05}, "in_equilibrium_with": ["solid BaS₃ from the Materials Project", "solid PdS₂ from the Materials Project"], "adds_to_formation_energy_eV": 0.29}, "unpaired_electrons": {"+1": 1, "0": 0}, "capture_of_a_carrier": {"charge_before": 1, "captures": "electron", "zero_phonon_line_eV": 1.24, "relaxation_energy_eV": 0.43, "mean_phonon_energy_meV": 19, "huang_rhys_factor": 22.5, "classical_barrier_to_nonradiative_capture_eV": 0.38, "emission_peak_if_radiative_eV": 0.81, "emission_width_at_300_K_eV": 0.36}}, "structure": {"cell": {"a": 6.753, "b": 6.82, "c": 7.269, "beta": 110.05}, "sites": [["Ba", "2e", 0.285, 0.25, 0.4945], ["Pd", "2a", 0, 0, 0], ["Pd", "2e", 0.517, 0.25, 0.0109], ["S", "2e", 0.0263, 0.25, 0.7876], ["S", "2e", 0.7964, 0.25, 0.5094], ["S", "4f", 0.3675, 0.0046, 0.1443]], "relaxed_in": "r²SCAN", "starting_structure": "a calculated one from the Materials Project"}, "ground_state": {"method": "r²SCAN", "program": "our DFT code", "energy_above_hull_meV_per_atom": 0, "magnetic_order": "none"}, "notes_on_the_results": {"notes": ["Charges from +2 to −2 were calculated, in a supercell of 56 atoms whose images lie 10.5 Å apart. There, at one mean-value k-point, away from Γ, VASP relaxed ten defect structures with PBEsol, and then, with r²SCAN, the best at each charge that the defect held. A relaxation stops, often at its first step in the second functional, once it is predicted to gain under 4 meV more in the first or 8 meV in the second, and that gain is counted. One that runs out of steps may have up to 50 meV left. The size correction (after Kumagai and Oba) uses a static permittivity of 12.5 to 15.5 by axis. Of three sites it is on the one that is lowest at a charge of 0, by 0.00 and 1.67 eV in PBEsol. Its other charges were started only there, and on another site its levels may differ.", "Aligned by the mean electrostatic potential, HSE06's valence-band top lies 0.50 eV below r²SCAN's, and its conduction-band bottom 0.21 eV above r²SCAN's, whose gap is 1.07 eV with the supercell's settings. Unless it is said below, a deep level stays put while those edges move, so its depth changes by that edge's shift.", "At a charge of 0, its nearest S (at first 2.09 Å away) moves about 0.35 Å inwards. At a charge of +1, with one unpaired electron and 74% of the atoms' spin on one S and one Pd, its nearest S (at first 2.09 Å away) moves about 0.15 Å outwards.", "At a charge of +1 the defect can capture an electron from the conduction-band bottom, which frees 1.24 eV. The atoms then move, by 5.4 amu^½ Å in mass-weighted distance, and give 0.43 eV to phonons, so the emission peaks at 0.81 eV. Of that relaxation, 0.06 eV is the correction for the cell's size, mostly for the ions' polarisation beyond it. The motion and its forces are only those within the cell. By the forces that set off that motion, the phonons' mean energy is 19 meV, and so the Huang–Rhys factor is 22. That makes the band 0.21 eV wide at half its height in the cold, and 0.36 eV at 300 K. The two states' parabolas cross 0.38 eV up, which is the classical barrier to capture without light. Any error in HSE06's gap passes into these energies. Stiff modes rule the phonons' mean energy, so the Huang–Rhys factor is a lower bound. In our tests in GaN, this method's emission peaks were 0.15 to 0.9 eV too low.", "At a charge of +2, where it isn't stable, the last carriers may be the band's own, which only so small a cell holds near the defect.", "The remaining notes are on the crystal's structure and ground state.", "At its size, the gap in r²SCAN is typically 20 to 40% too narrow, by our tests, and can be under half the real one."]}, "run_times": {"this_property": ["Our DFT code, r²SCAN single point (14 atoms, 36 k-points): 8 s on 4 vCPUs (AMD EPYC).", "Our DFT code, HSE06 single point with band energies (14 atoms, 48 k-points, bands at 3 k-points): 3.5 min on 16 vCPUs (AMD EPYC).", "Our DFT code, r²SCAN single point with band energies (14 atoms, 72 k-points, bands at 4 k-points): 13 s on 4 vCPUs (AMD EPYC).", "Our DFT code, r²SCAN DFPT Γ-point phonons, permittivity and Born charges with their ground state (14 atoms, 72 k-points, further k-points of its own for the field's response): 58 s on 16 vCPUs (AMD EPYC).", "pydefect, finite-size charge corrections, 10 runs: 2 s each on 4 vCPUs, summing to 20 s.", "Its runs, timed or not, include those on the perfect crystal, and any on an element, but not those behind its hull of competing phases."]}}